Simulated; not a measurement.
{"formula": "GeAs4Se8", "space_group": "F-43m", "property": "spin–orbit splittings at the band edges", "method": {"name": "r²SCAN with spin–orbit coupling", "program": "dft", "known_error": "In our tests on 11 semiconductors with no atom heavier than tellurium, r²SCAN's split-off energies were typically 5% under the measured ones (in Carrier and Wei, arXiv:cond-mat/0403409), while its gaps are usually too narrow, and its spin splittings have had only one test against measurement (Sakano et al., arXiv:1205.3005)."}, "notes": ["The bands, and so the gap, were made self-consistent with spin–orbit coupling, with no atom moved.", "Coordinates of k are in the reciprocal axes of the conventional cell."], "caution": "The crystal's structure or ground state is in some doubt; see the notes after the results.", "structure": {"cell": {"a": 10.975}, "sites": [["Ge", "4a", 0, 0, 0], ["As", "16e", 0.3858, 0.3858, 0.3858], ["Se", "16e", 0.1242, 0.1242, 0.1242], ["Se", "16e", 0.6191, 0.6191, 0.6191]], "relaxed_in": "r²SCAN+rVV10", "starting_structure": "a calculated one from the Open Quantum Materials Database"}, "values": {"r²SCAN_gap_without_the_coupling_eV": 0.57, "r²SCAN_gap_with_the_coupling_eV": 0.54, "valence_top_at": "near k = (1, 0.02, 0)", "conduction_bottom_at": "L", "valence_spin_splitting_meV": 2, "valence_spin_splitting_coefficient_α_eV_Å": 0.07, "conduction_spin_splitting_meV": 0, "conduction_spin_splitting_coefficient_α_eV_Å": "under 0.05"}, "ground_state": {"method": "r²SCAN+rVV10", "program": "dft", "energy_above_hull_meV_per_atom": 47, "magnetic_order": "none"}, "notes_on_the_results": {"notes": ["Without the coupling, neither edge is a threefold level that lies clear of the other bands, so no split-off energy is given.", "Spins at the valence edge: the band's two branches lie 1.7 meV apart. The edge lies 0.012 Å⁻¹ from X, where time reversal makes them meet, and under 1 meV higher than the band there. Near X they part by 2αk, with a linear coefficient α of 0.07 eV Å across [1 0 0] and next to nothing along it. The two branches carry next to no spin.", "Spins at the conduction edge: the band's two branches lie within 1 meV of each other. Near L they have no splitting that is linear in k, or one with a coefficient under 0.05 eV Å.", "The remaining notes are on the crystal's structure and ground state.", "At its size, the gap in r²SCAN+rVV10 is typically 20 to 40% too narrow, by our tests, and can be under half the real one."]}, "run_times": {"this_property": ["r²SCAN single point, 2 runs (13 atoms): 5 s (3×3×3 k-mesh) and 12 s (5×5×5 k-mesh) on 4 vCPUs (Intel Xeon).", "r²SCAN single point with band energies, 2 runs (13 atoms, 4×4×4 k-mesh): 18 s (bands at 21 k-points) and 29 s (bands at 34 k-points) on 4 vCPUs.", "r²SCAN+SOC single point with band energies (13 atoms, 4×4×4 k-mesh, with a search for the band edges): 2.4 min on 16 vCPUs (AMD EPYC).", "Together these used 43 vCPU-minutes."]}}